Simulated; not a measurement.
{"formula": "SrRh2O6", "space_group": "P-31m", "property": "effective masses", "method": {"name": "r²SCAN without spin–orbit coupling or phonons, as the bare bands' conductivity masses, averaged over each edge's carriers at 300 K", "program": "The DFT code and BoltzTraP2 26.3.1", "known_error": "We have no test on magnets or on bands as narrow as its holes', whose masses depend strongly on the functional, and whose real carriers often hop as small polarons."}, "notes": ["A carrier's mass is the harmonic mean over directions.", "The distance to the next band is the least at one k-point, among the states within 0.1 eV of the edge.", "The masses are averaged over magnetic domains.", "The moments are held in their order, which a real crystal may have lost at 300 K. Another order, even of nearly the same energy, can halve or double a heavy mass.", "The remaining notes are on the crystal's structure and ground state.", "r²SCAN can choose the wrong magnetic order, or give one to a crystal that really has none."], "caution": "Some of these results are doubtful; see the notes after them.", "structure": {"cell": {"a": 5.172, "c": 5.357}, "sites": [["Sr", "1a", 0, 0, 0], ["Rh", "2d", "1/3", "2/3", 0.5], ["O", "6k", 0.3725, 0, 0.3021]], "relaxed_in": "r²SCAN", "starting_structure": "a calculated one from the Alexandria database"}, "values": {"electron_mass_mₑ": 3.0, "electron_masses_by_direction_mₑ": {"in the ab plane": 3.1, "along c": 2.8}, "electron_density_of_states_mass_mₑ": 5.3, "effective_density_of_conduction_states_at_300_K_per_cm3": 3e+20, "distance_to_the_next_conduction_band_of_its_spin_eV": 0.0, "hole_mass_mₑ": 3.2, "hole_masses_by_direction_mₑ": {"in the ab plane": 2.9, "along c": 4.0}, "hole_density_of_states_mass_mₑ": 6.3, "effective_density_of_valence_states_at_300_K_per_cm3": 4e+20, "distance_to_the_next_valence_band_of_its_spin_eV": 0.0}, "ground_state": {"method": "r²SCAN", "program": "dft", "energy_above_hull_meV_per_atom": 34, "magnetic_order": "antiferromagnetic", "kind_of_order_is_decided_in_this_method": false}, "notes_on_the_results": {"notes": ["The gap of these bands, 0.23 eV, is well under HSE06's, 1.08, but HSE06 can overstate the gaps of such compounds, so either may be the nearer.", "The real crystal may be a metal, without these band edges.", "The magnetic cell is twice as large as the crystal's primitive cell. That folds the bands, so the next band can be the same one, brought from another wavevector.", "The remaining notes are on the crystal's structure and ground state.", "The magnetic order is undecided, since the states that were compared may fill their orbitals differently.", "In its magnetic order, a distortion strains the crystal by up to 1.6% and shifts atoms by up to 0.04 Å, which is averaged out in the structure that is given.", "Without a U, the gap in r²SCAN of a compound with moments on an open d shell can be several times too narrow.", "The ground state leaves out spin–orbit coupling, which is strong on Rh, and can change or remove the moments, and with them the order and any gap."]}, "run_times": {"this_property": ["r²SCAN single point with band energies, 7 runs (18 atoms, 150 k-points, spin-polarised): from 16 s (bands at 58 k-points) to 37 s (bands at 320 k-points) on 16 vCPUs, summing to 3.1 min.", "BoltzTraP2, band interpolation and Boltzmann transport (18 atoms, 14 bands, 620 irreducible k-points): 27 s on 4 vCPUs (Intel Xeon).", "Together these used 51 vCPU-minutes."]}}